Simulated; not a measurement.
{"formula": "Pa2MgSb2N2", "space_group": "C2/m", "property": "band gap", "method": {"name": "HSE06, without phonons or spin–orbit coupling, but for the values that name the coupling", "program": "dft", "known_error": "In our three tests on gaps that end in an empty f level, HSE06 without spin–orbit coupling lay 0 to 1.1 eV above the measured optical gap."}, "notes": ["HSE06's band edges were sought on its k-mesh, at points where the ground state's bands lie at or near their edges, and where its own levels pointed to a narrower gap. So a place that symmetry doesn't fix is usually taken from those bands, and is only rough.", "The change that spin–orbit coupling makes to the gap is from HSE06 made self-consistent with it.", "Coordinates of k are in the reciprocal axes of the conventional cell.", "The remaining notes are on the crystal's structure and ground state.", "Few compounds of Pa have been made, so a missing competing phase is likelier than usual.", "The ground state's two gaps alone don't show whether spin–orbit coupling has inverted the bands."], "caution": "Some of these results are doubtful; see the notes after them.", "structure": {"cell": {"a": 11.583, "b": 3.939, "c": 7.416, "beta": 122.72}, "sites": [["Pa", "4i", 0.1946, 0, 0.7683], ["Mg", "2a", 0, 0, 0], ["Sb", "4i", 0.4305, 0, 0.6561], ["N", "4i", 0.2074, 0, 0.08]], "relaxed_in": "r²SCAN", "starting_structure": "a calculated one from the Alexandria database"}, "values": {"band_gap_eV": 0.42, "gap_type": "indirect", "valence_top_at": "Γ", "conduction_bottom_at": "near k = (0, 0.45, 0.5)", "least_direct_gap_eV": 0.46, "least_direct_gap_at": "Γ", "band_gap_with_spin_orbit_eV": 0.3, "gap_type_with_spin_orbit": "indirect, but nearly direct", "least_direct_gap_with_spin_orbit_eV": 0.32}, "ground_state": {"method": "r²SCAN", "program": "dft", "energy_above_hull_meV_per_atom": 39, "band_gap_eV": 0.22, "band_gap_with_spin_orbit_eV": 0.14, "magnetic_order": "none"}, "notes_on_the_results": {"notes": ["In so narrow a gap the coupling may have inverted the bands, which this calculation doesn't check."]}, "run_times": {"this_property": ["HSE06 single point with band energies, 2 runs (7 atoms, 108 k-points): 1.9 min (bands at 5 k-points) and 2.5 min (bands at 8 k-points) on 16 vCPUs (Intel Xeon).", "HSE06 single point (7 atoms, 108 k-points): 32 s on 16 vCPUs (Intel Xeon).", "HSE06+SOC single point with band energies, 3 runs (7 atoms, 108 k-points): from 10 min (bands at 1 k-point) to 21 min (bands at 5 k-points) on 16 vCPUs (Intel Xeon), summing to 46 min.", "Together these used 14 vCPU-hours."]}}